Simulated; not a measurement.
{"formula": "Zr2CoRu", "space_group": "P4/mmm", "property": "magnetocrystalline anisotropy and orbital moments", "method": {"name": "r²SCAN with spin–orbit coupling, in the projected form, by second variation, summed by tetrahedra", "program": "dft", "known_error": "On 20 ferromagnetic metals in our tests, given their measured structures and orders, it had the measured easy direction for 16 and the anisotropy constant within a factor of two for 10, but another order can reverse its sign. r²SCAN has no unique form for spins that can tilt. On 60 random magnets with small cells, in the DFT code but with smearing, older PAW data and coarser k-meshes, the spin–orbit part in its multicollinear form, which we trust less, differed from the projected form's by a median of 21%, and had the other sign for 6. In the projected form, second variation came within 10% of self-consistent runs for 56 of the 58 of those that had both."}, "notes": ["The anisotropy is for 0 K, and includes the dipolar energy. We haven't tested the orbital moments against measurements.", "The remaining notes are on the crystal's structure and ground state.", "r²SCAN puts the magnetic metals Cr, Fe and Co too low in energy beside many of their compounds, so one that has been made can seem unstable, most of all where that element is among its competing phases.", "r²SCAN can give a metal moments that are too large, or that the real one lacks, and can choose the wrong order."], "values": {"anisotropy_constant_MJ_per_m3": -0.058, "anisotropy_energy_meV_per_magnetic_atom": -0.024, "easy_plane_at_right_angles_to": "c", "direction_is_clear_of_the_k_point_error": true, "spin_magnetisation_T": 0.19, "orbital_moments_μB": {"spins along c": {"Zr": -0.01, "Co": 0.052, "Ru": 0.005}, "spins along a": {"Zr": -0.008, "Co": 0.053, "Ru": 0.004}}}, "structure": {"cell": {"a": 4.586, "c": 3.232}, "sites": [["Zr", "2e", 0, 0.5, 0.5], ["Co", "1a", 0, 0, 0], ["Ru", "1c", 0.5, 0.5, 0]], "relaxed_in": "r²SCAN", "starting_structure": "a calculated one from the Alexandria database"}, "ground_state": {"method": "r²SCAN", "program": "dft", "energy_above_hull_meV_per_atom": 17, "magnetic_order": "ferromagnetic"}, "notes_on_the_results": {"notes": ["Spin–orbit coupling is added to the collinear state by second variation. In r²SCAN the spin moments within atomic spheres are Zr −0.12, Co 1.53, Ru 0.14 μB.", "The spins lie in the plane at right angles to c. Along c they cost 0.0244 meV per magnetic atom more, so K = −0.058 MJ/m³, to within about 0.010 from the k-points and how they are summed.", "In meV per magnetic atom, the energy along a less that along c is made of −0.0241 from spin–orbit coupling in second variation with smearing, −0.0054 from removing the smearing and +0.0050 from the dipolar fields between the atoms (without a sample's shape). Half the change in each element's spin–orbit energy is Zr −0.0072, Co −0.0053, Ru −0.0105. That splits what two elements cause together equally between them, and would add up to the first part if second order were exact.", "Orbital moments are means over a site's atoms, projected on orthogonalised (Löwdin) atomic orbitals, in second variation, and positive where parallel to the atom's spin.", "The anisotropy field 2|K|/M would be 0.78 T, but no field, magnetic hardness or energy product is given as a value where μ₀M is under 0.2 T.", "The dipolar part is summed over the spin density of the run without spin–orbit coupling. It leaves out each atom's field on itself, taking an atom to be all the points that lie nearest to it. With touching spheres as the atoms, it would be +0.0046 meV per magnetic atom, in place of +0.0050.", "In its projected form, r²SCAN sees the spin density only along the direction that is being tested, so a tilt of the spins away from that direction has no exchange field.", "The finest k-mesh has 4,096 points. The directions' energies are summed on it by tetrahedra, which have no smearing but converge more slowly with the k-mesh. The density, the spin and orbital moments and the elements' shares have a Gaussian smearing of 0.1 eV. The PAW data and the cutoff, of 561 eV, are the defaults of the DFT code."]}, "run_times": {"this_property": ["r²SCAN single point (4 atoms, 512 k-points, spin-polarised): 21 s on 4 vCPUs (Intel Xeon).", "NumPy and SciPy, dipolar sum over the spin density: 2 s on 4 vCPUs (Intel Xeon).", "r²SCAN single point with force-theorem magnetic anisotropy, continued from the converged state (4 atoms, 512 k-points, 4,096-point k-mesh for the non-self-consistent bands, spin-polarised): 2.1 min on 4 vCPUs (Intel Xeon).", "Together these used 9.9 vCPU-minutes."]}}